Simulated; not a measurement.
{"formula": "ZrFe2", "space_group": "Fd-3m", "property": "phonon spectrum", "method": {"name": "harmonic phonons by finite displacements in r²SCAN", "program": "The DFT code for the forces and phonopy 4.13 for the interpolation, with our own scripts for the force constants and sums", "known_error": "In our tests on crystals that r²SCAN makes magnetic metals, the highest optical frequency at Γ, without any longitudinal shift, was typically 4% from the measured one and at worst 19% (12 crystals), but it gave a stable ferromagnet (hcp Co) a large imaginary mode in two programs."}, "notes": ["The force constants are from frozen waves at 6 distinct wavevectors, on a superlattice that is at least 14 Å across.", "The electrons are smeared by 0.15 eV, which weakens any anomaly that comes from the Fermi surface.", "The sums over the modes are given whether or not the crystal survives to each temperature, and leave out anharmonicity, thermal expansion, the electrons' part and the spins' part.", "The forces are those of its calculated ferrimagnetic order at 0 K.", "The k-points can move a metal's low modes far: in our tests a denser mesh raised one by half in one metal, and made a large imaginary one real in another.", "An instability that the Fermi surface causes between the calculated wavevectors could be missed, as could a weak one to a uniform strain.", "The Debye temperature is that of a Debye spectrum with the same mean frequency, and can lie far from the usual one, which rests on the sound waves.", "The dispersion's lines are in the reciprocal axes of the conventional cell, and run from Γ up to the wave that doubles the primitive cell. A point with * is interpolated, which is least sure for the lowest branches, and can make a real mode imaginary.", "The remaining notes are on the crystal's structure and ground state.", "r²SCAN can give a metal moments that are too large, or that the real one lacks, and can choose the wrong order."], "values": {"has_imaginary_modes": false, "highest_frequency_cm-1": 329, "optical_frequencies_at_gamma_cm-1": [163, 163, 163, 202, 202, 202, 204, 204, 204, 242, 242, 263, 263, 263, 329], "frequencies_at_zone_boundary_cm-1": {"L": [102, 102, 133, 133, 145, 181, 195, 195, 198, 211, 213, 213, 216, 216, 236, 257, 257, 304], "X": [121, 121, 164, 164, 164, 164, 165, 165, 208, 208, 215, 215, 220, 220, 235, 235, 279, 279]}, "dispersion_cm-1": {"(ζ, 0, 0)": {"ζ = 0": [0, 0, 0, 163, 163, 163, 202, 202, 202, 204, 204, 204, 242, 242, 263, 263, 263, 329], "ζ = 1/4*": [41, 41, 62, 162, 162, 165, 199, 201, 201, 201, 204, 204, 238, 239, 260, 260, 263, 325], "ζ = 1/2": [78, 78, 116, 157, 157, 172, 186, 197, 197, 200, 206, 206, 228, 235, 252, 252, 264, 312], "ζ = 3/4*": [108, 108, 150, 155, 155, 174, 182, 182, 192, 202, 214, 214, 218, 228, 242, 242, 268, 295], "ζ = 1": [121, 121, 164, 164, 164, 164, 165, 165, 208, 208, 215, 215, 220, 220, 235, 235, 279, 279]}, "(ζ, ζ, 0)": {"ζ = 0": [0, 0, 0, 163, 163, 163, 202, 202, 202, 204, 204, 204, 242, 242, 263, 263, 263, 329], "ζ = 1/4*": [47, 57, 91, 160, 161, 164, 197, 199, 200, 202, 203, 205, 234, 237, 258, 259, 261, 321], "ζ = 1/2": [91, 103, 141, 151, 156, 179, 182, 193, 194, 198, 202, 216, 221, 233, 248, 249, 256, 301], "ζ = 3/4*": [115, 122, 148, 157, 159, 168, 181, 182, 202, 204, 204, 215, 229, 232, 234, 235, 265, 284], "ζ = 1": [121, 121, 164, 164, 164, 164, 165, 165, 208, 208, 215, 215, 220, 220, 235, 235, 279, 279]}, "(ζ, ζ, ζ)": {"ζ = 0": [0, 0, 0, 163, 163, 163, 202, 202, 202, 204, 204, 204, 242, 242, 263, 263, 263, 329], "ζ = 1/8*": [31, 31, 59, 162, 162, 164, 201, 201, 201, 203, 204, 204, 239, 239, 261, 261, 262, 326], "ζ = 1/4*": [61, 61, 111, 156, 156, 165, 199, 200, 200, 201, 202, 202, 233, 233, 257, 259, 259, 317], "ζ = 3/8*": [87, 87, 140, 144, 144, 174, 197, 197, 198, 203, 207, 207, 224, 224, 247, 257, 257, 308], "ζ = 1/2": [102, 102, 133, 133, 145, 181, 195, 195, 198, 211, 213, 213, 216, 216, 236, 257, 257, 304]}}, "density_of_states": {"bin_width_cm-1": 20, "percent_of_modes": [0, 0, 1, 1, 3, 6, 2, 13, 8, 17, 17, 13, 11, 3, 3, 2, 0]}, "mean_frequency_cm-1": 195, "mean_frequency_by_element_cm-1": {"Zr": 160, "Fe": 213}, "debye_temperature_of_the_mean_frequency_K": 374, "widest_gap_cm-1": 0, "zero_point_energy_meV_per_atom": 36.3, "vibrational_free_energy_meV_per_atom": {"50 K": 36, "100 K": 34, "200 K": 20, "298 K": -5, "600 K": -123, "1000 K": -339}, "vibrational_entropy_J_per_K_mol_atoms": {"50 K": 1.4, "100 K": 7.4, "200 K": 19.7, "298 K": 28.6, "600 K": 45.3, "1000 K": 57.9}, "isochoric_heat_capacity_J_per_K_mol_atoms": {"50 K": 4.1, "100 K": 13.6, "200 K": 21.1, "298 K": 23.1, "600 K": 24.5, "1000 K": 24.8}, "isochoric_specific_heat_at_298_K_J_per_g_K": 0.341, "mean_on_site_force_constant_N_per_m": {"Zr": 149, "Fe": 156}, "rms_displacement_along_one_axis_at_298_K_Å": {"Zr": 0.068, "Fe": 0.065}, "rms_displacement_along_one_axis_at_0_K_Å": {"Zr": 0.036, "Fe": 0.039}}, "measured": ["Measured: Debye temperature 432 K (polycrystal, from elastic constants, from sound velocities)."], "structure": {"origin_choice": 2, "cell": {"a": 7.101}, "sites": [["Zr", "8a", 0.125, 0.125, 0.125], ["Fe", "16d", 0.5, 0.5, 0.5]], "relaxed_in": "r²SCAN", "starting_structure": "a measured one from the Crystallography Open Database"}, "ground_state": {"method": "r²SCAN", "program": "dft", "energy_above_hull_meV_per_atom": 0, "magnetic_order": "ferrimagnetic"}, "notes_on_the_results": {"notes": ["The zone's boundary is listed only where a wave doubles the cell. The softest mode there has 90% of its kinetic energy on Zr and 10% on Fe, and moves the atoms mostly across the wavevector. Zr moves furthest.", "The spectrum has no gap wider than 6 cm⁻¹."]}, "run_times": {"this_property": ["r²SCAN single point (6 atoms, 1,024 k-points, spin-polarised): 22 s on 4 vCPUs (AMD EPYC).", "r²SCAN single point, 14 runs (spin-polarised): from 38 s (6 atoms, 1,024 k-points) to 3.5 min (24 atoms, 256 k-points) on 16 vCPUs (AMD EPYC), summing to 31 min.", "phonopy, phonon spectrum and thermal properties from given force constants (6 atoms): 2 s on 4 vCPUs (AMD EPYC).", "phonopy, phonon density of states from given force constants (6 atoms): 3 s on 4 vCPUs (AMD EPYC).", "phonopy, phonon dispersion from given force constants (6 atoms): 2 s on 4 vCPUs (AMD EPYC).", "Together these used 8.4 vCPU-hours."]}}